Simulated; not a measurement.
{"formula": "La2O3", "space_group": "P-3m1", "property": "point defect", "of": {"defect": "Cr on La's site"}, "method": {"name": "HSE06 supercell at one k-point, with the atoms relaxed from where r²SCAN left them after a search in PBEsol, and corrected for its size, with r²SCAN's changes of energy in a larger supercell of 120 atoms", "program": "VASP 6.6.1, with our DFT code for the band gap and the permittivities, and pydefect 0.10.1 for the correction", "known_error": "Twelve levels of V to Ni in five semiconductors, none an oxide or halide, lay 0.2 eV too near the valence band on average and up to 0.75; those tests had no larger supercell and no relaxation in the hybrid. This method failed a later check on 3d metals on a host atom's site, though it would have passed without the cases in Ge. It missed 10 of 29 measured levels, and we allowed at most a fifth. With each missed one put at a band edge, it was off by 22% of the gap on average, and a guess of mid-gap by 22%. That leaves out 16 more, which it hadn't settled or hadn't been run for. Of the 14 in hosts other than Ge it missed 1, and was off by 9%, against that guess's 22%."}, "notes": ["Charges from +4 to −3 were calculated, in a supercell of 60 atoms whose images lie 10.0 Å apart. There, at one mean-value k-point, away from Γ, VASP relaxed 48 defect structures with PBEsol, and then, with r²SCAN, the best at each charge that the defect held. A relaxation stops, often at its first step in the second functional, once it is predicted to gain under 4 meV more in the first or 8 meV in the second, and that gain is counted. One that runs out of steps may have up to 50 meV left. The size correction (after Kumagai and Oba) uses a static permittivity of 26 to 27 by axis.", "Only the nearest neighbours are listed, so longer bonds may be left out.", "The remaining notes are on the crystal's structure and ground state.", "The gap in r²SCAN is typically 20 to 30% too narrow, by our tests."], "caution": "Some of these results are doubtful; see the notes after them.", "structure": {"cell": {"a": 3.935, "c": 6.126}, "sites": [["La", "2d", "1/3", "2/3", 0.2461], ["O", "1a", 0, 0, 0], ["O", "2d", "1/3", "2/3", 0.6461]], "relaxed_in": "r²SCAN", "starting_structure": "a calculated one from the Materials Project"}, "values": {"host_band_gap_eV": 5.28, "stable_charges": [3, 2, 1, 0, -1, -2, -3], "transition_levels": [{"charges": "+3/+2", "above_valence_band_eV": 0.98, "below_conduction_band_eV": 4.3}, {"charges": "+2/+1", "above_valence_band_eV": 1.27, "below_conduction_band_eV": 4.01}, {"charges": "+1/0", "above_valence_band_eV": 2.82, "below_conduction_band_eV": 2.46}, {"charges": "0/-1", "above_valence_band_eV": 3.4, "below_conduction_band_eV": 1.88}, {"charges": "-1/-2", "above_valence_band_eV": 4.38, "below_conduction_band_eV": 0.9}, {"charges": "-2/-3", "above_valence_band_eV": 4.67, "below_conduction_band_eV": 0.61}], "capture_of_a_carrier": {"charge_before": 0, "captures": "hole", "zero_phonon_line_eV": 2.82, "relaxation_energy_eV": 1.59, "mean_phonon_energy_meV": 66, "huang_rhys_factor": 24.3, "classical_barrier_to_nonradiative_capture_eV": 0.24, "emission_peak_if_radiative_eV": 1.23, "emission_width_at_300_K_eV": 0.82}}, "ground_state": {"method": "r²SCAN", "program": "our DFT code", "energy_above_hull_meV_per_atom": 0, "magnetic_order": "none"}, "notes_on_the_results": {"notes": ["VASP then relaxed the perfect cell and seven of the defect's structures in HSE06, on the same lattice. The perfect cell's atoms moved by up to 0.01 Å, which gained 0.01 eV, and the defect's structures were given the same moves beforehand. The valence-band top is the perfect cell's highest level, moved by r²SCAN's step from its k-point to the true top. The gap of 5.28 eV is HSE06's by our DFT code on r²SCAN's structure, less the 0.01 eV by which relaxing narrowed it at the cell's k-point.", "With r²SCAN, VASP also relaxed the states that are stable or nearly so in a larger supercell, of 120 atoms whose images lie 13.6 Å apart, and corrected them likewise. That changed their energies by −0.16 eV at +3, −0.07 eV at +2, 0.00 eV at +1, +0.03 eV at 0, +0.05 eV at −1, +0.06 eV at −2 and +0.11 eV at −3. HSE06 wasn't run in that cell, and its energies at those charges are given the same changes.", "As the Fermi level rises through the gap, the defect's charge goes from +3 to +2, then +1, then 0, then −1, then −2, then −3. (+3/+2) lies 0.98 eV above the valence-band top and 4.30 eV below the conduction-band bottom. (+2/+1) lies 1.27 eV above the valence-band top and 4.01 eV below the conduction-band bottom. (+1/0) lies 2.82 eV above the valence-band top and 2.46 eV below the conduction-band bottom. (0/−1) lies 3.40 eV above the valence-band top and 1.88 eV below the conduction-band bottom. (−1/−2) lies 4.38 eV above the valence-band top and 0.90 eV below the conduction-band bottom. (−2/−3) lies 4.67 eV above the valence-band top and 0.61 eV below the conduction-band bottom.", "Counting from the valence-band top, the study from r²SCAN's energies, in HSE06's gap of 5.29 eV on r²SCAN's structure, has (+3/+2) at 1.41 eV; (+2/+1) at 1.66 eV; (+1/0) at 3.12 eV; (0/−1) at 3.67 eV; (−1/−2) at 4.18 eV; (−2/−3) at 4.76 eV.", "At a charge of +3, it has 4 O at 1.62 to 1.67 Å, where La had 7 O at 2.36 to 2.73 Å (of which 3 O are now 3.59 Å away), and lies 0.7 Å off the site, and 3 O atoms have moved 0.8 Å towards the defect's site. At a charge of +2, with one unpaired electron and 89% of the atoms' spin on one Cr, it has 4 O at 1.66 to 1.73 Å, where La had 7 O at 2.36 to 2.73 Å (of which 3 O are now 3.59 to 3.63 Å away), and lies 0.8 Å off the site. At a charge of +1, with two unpaired electrons and 97% of the atoms' spin on one Cr, it has 4 O at 1.77 to 1.82 Å, where La had 7 O at 2.36 to 2.73 Å (of which 3 O are now 3.56 Å away), and lies 0.8 Å off the site. At a charge of 0, with three unpaired electrons and 96% of the atoms' spin on one Cr, it has 4 O at 1.87 to 1.93 Å, where La had 7 O at 2.36 to 2.73 Å (of which 3 O are now 3.43 to 3.54 Å away), and lies 0.7 Å off the site. At a charge of −1, with four unpaired electrons and 97% of the atoms' spin on one Cr, it has 4 O at 2.01 to 2.52 Å, where La had 7 O at 2.36 to 2.73 Å (of which 3 O are now 3.31 to 3.39 Å away), and lies 0.5 Å off the site.", "The defect's own relaxation in HSE06 gained 0.06 eV at +3, 0.03 eV at +2, 0.02 eV at +1, 0.01 eV at 0, 0.03 eV at −1, 0.05 eV at −2 and 0.03 eV at −3.", "At a charge of 0 the defect can capture a hole from the valence-band top, which frees 2.82 eV. The atoms then move, by 2.8 amu^½ Å in mass-weighted distance, and give 1.59 eV to phonons, so the emission peaks at 1.23 eV. Of that relaxation, 0.37 eV is the correction for the cell's size, mostly for the ions' polarisation beyond it. The motion and its forces are only those within the cell. By the forces that set off that motion, the phonons' mean energy is 66 meV, and so the Huang–Rhys factor is 24. That makes the band 0.76 eV wide at half its height in the cold, and 0.82 eV at 300 K. The two states' parabolas cross 0.24 eV up, which is the classical barrier to capture without light. Any error in HSE06's gap passes into these energies. Stiff modes rule the phonons' mean energy, so the Huang–Rhys factor is a lower bound. This isn't the light of a transition within Cr's own d or f shells, which wasn't calculated. In our one test, HSE06 put the emission of C in GaN 0.6 eV too low.", "At a charge of +1 at least one starting structure didn't settle, or rearranged the whole cell, and is left out. Where Cr has a partly filled d or f shell, its levels are less sure, since its starting structures and spins come from semilocal functionals, and a hybrid too can misplace such a shell. Much of the conduction-band bottom lies on La, whose 4f levels r²SCAN misplaces, so the defect's levels are less sure than usual.", "HSE06 often makes so wide a gap too narrow, by a few tenths of an eV or, in the widest, by over 2 eV, so levels may lie further from one edge or both than is given, and one just inside the true gap may be missed.", "The functionals r²SCAN and HSE06 agree that this defect can turn positive (a donor level) or negative (an acceptor level), and that it is stable at a charge of +3, +2, +1, 0, −1, −2 and −3. A level counts here however deep it is, and needn't dope the crystal. Of the levels that can be compared, (+3/+2) differs most: r²SCAN and HSE06 put it 27% and 19% of the way up their gaps, and differ by 8% of the gap. These results aren't independent: the hybrid starts from r²SCAN's structures and spins and tries no other charge, and r²SCAN takes HSE06's band edges. The defect wasn't calculated in DD-RSH-CAM.", "Across a series of dopants on La's site in this crystal, r²SCAN and HSE06 mostly agree on the trend of the levels that both give as values. Among 10 dopants, 46 pairs of those levels have the same charges and lie at least 5% of the gap apart in some functional, and both put 45 of these pairs in the same order. That leaves out any level that one of them doesn't settle, on which they may agree less. On whether a dopant can turn positive, negative, both or neither anywhere in the gap, they agree for 9 of the 9 whose stable charges both give. DD-RSH-CAM has too few of those levels to be compared."]}, "run_times": {"this_property": ["Our DFT code, r²SCAN single point (5 atoms, 144 k-points): 5 s on 4 vCPUs (AMD EPYC).", "Our DFT code, HSE06 single point with band energies (5 atoms, 75 k-points, bands at 7 k-points): 27 s on 16 vCPUs (AMD EPYC).", "Our DFT code, r²SCAN single point with band energies (5 atoms, 288 k-points, bands at 4 k-points): 5 s on 4 vCPUs (AMD EPYC).", "Our DFT code, r²SCAN DFPT Γ-point phonons, permittivity and Born charges with their ground state (5 atoms, 144 k-points, further k-points of its own for the field's response): 17 s on 4 vCPUs (AMD EPYC).", "pydefect, finite-size charge corrections, 62 runs: 1 to 3 s each on 4 vCPUs, summing to 2.4 min.", "Its runs, timed or not, include those on the perfect crystal, and the semilocal search for the defect's structures."]}}